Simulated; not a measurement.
{"formula": "MgZnO2", "space_group": "Pmc2_1", "property": "barrier to an ion's migration", "of": {"ion": "Mg", "charge": 2, "mechanism": "vacancy", "path": "the easiest"}, "method": {"name": "HSE06 in a supercell, on paths from nudged elastic bands in the learned potential PET-MAD", "program": "The DFT code, with UPET 0.3.1 and ASE 3.30 for the paths", "known_error": "In our tests on 21 barriers of charged defects in insulators, nearly all of them vacancies, HSE06 missed the measured one by 0.16 eV on average and was too low in 17, where r²SCAN missed by 0.13 eV."}, "notes": ["The barrier is the least energy, above the lowest form of one isolated vacancy, at which the hops that were found join into an endless path. The energy to make the vacancy, its binding to other defects, and zero-point motion are left out.", "The supercell has 64 atoms and repeats every 10.0 Å, with the crystal's lattice held. The vacancy is made by removing Mg²⁺, against a uniform background charge, so no polaron goes with it. The lattice is r²SCAN's, and HSE06's own could give another barrier. The potential has no notion of charge, so its own energies may be those of another charge.", "The potential's own values and the size corrections come from structures that the learned potential PET-MAD relaxed and DFT didn't. The potential was trained on r²SCAN, and has no notion of charge.", "Each energy has its own size correction, for the strain between the defect and its periodic copies, which the potential finds in a cell of 256 atoms. By a sum over point charges, the charge's interaction with its copies makes the barrier too high by about 0.6 eV divided by the static permittivity, which wasn't calculated.", "HSE06 samples the supercell's whole zone with one special k-point.", "The limiting hop is that of DFT's path, and needn't be the one that sets the potential's own barrier.", "Fixed settings of the search for hops, unless a run says otherwise: BFGS relaxes the defect's forms to 0.015 eV/Å or for 150 steps, whichever comes first. A band starts with 5 to 9 images between its ends, and has springs of 1 eV/Å² and the improved tangent. FIRE moves it to 0.3 eV/Å or for 25 steps, and then, with its top image climbing and looser limits for the others, to 0.04 eV/Å or for 80 steps. A band that passes a resting place is split there. A top image that hasn't settled is then moved on its own, by BFGS. A hop is given up if its ends relax to other places, if over 0.12 eV/Å is left on its top image, or if an atom jumps over 2.2 Å between images. In a larger cell BFGS relaxes each form and saddle to 0.01 eV/Å or for 110 steps, with a saddle kept from moving along its band. Any band still running 120 minutes into the search is stopped, and so is any relaxation at 180 minutes.", "Fixed settings of DFT's correction of a hop: it takes up to 10 quasi-Newton steps, which start from the potential's force constants and move no atom over 0.2 Å. They end once the next is predicted to change the energy by under 0.02 eV, or 0.06 after the last that is allowed, and that change is added. A saddle whose first forces reach 0.15 eV/Å (rms) is also tested by a step off it, if any step is left. HSE06 takes its own such steps after the semilocal functional's, from that one's geometry and force constants wherever it has settled the cell.", "The remaining notes are on the crystal's structure and ground state.", "The gap in r²SCAN is typically 20 to 30% too narrow, by our tests."], "caution": "Some of these results are doubtful; see the notes after them.", "values": {"barrier_eV": 1.24, "path_crosses_the_crystal": "along a", "hops_calculated_in_DFT": [{"between": "two Mg sites", "length_Å": 3.26, "direction": "along a", "saddle_above_the_lowest_form_eV": 1.24}, {"between": "two Mg sites", "length_Å": 3.21, "direction": "in the bc plane", "saddle_above_the_lowest_form_eV": 1.29}], "neighbours_of_the_moving_ion": {"at_the_limiting_saddle": "3 O at 1.86 to 2.06 Å, 2 more O at 2.53 to 2.56 Å and 2 Zn at 2.67 to 2.80 Å", "nearest_other_atom_there": "O at 2.95 Å", "nearest_O_there_had_they_not_moved": "1.68 to 2.14 Å", "nearest_O_when_it_is_on_its_lattice_site": "4 at 1.97 Å"}, "size_correction_in_the_barrier_eV": -0.03, "by_the_learned_potential_alone": {"barrier_eV": 1.13, "energies_along_the_limiting_hop_without_size_correction_eV": [0.0, 0.43, 1.06, 1.25, 1.24, 1.24, 1.07, 0.45, 0.0], "limiting_hop_bows_by_Å": 0.6}}, "structure": {"cell": {"a": 3.265, "b": 5.614, "c": 5.153}, "sites": [["Mg", "2a", 0, 0.1706, 0], ["Zn", "2b", 0.5, 0.3329, 0.5002], ["O", "2a", 0, 0.1638, 0.6163], ["O", "2b", 0.5, 0.3324, 0.1146]], "relaxed_in": "r²SCAN", "starting_structure": "an ordered model of a disordered alloy, made by putting other elements into a structure from the Materials Project or the Crystallography Open Database and relaxing it with the learned potential PET-OMat"}, "ground_state": {"method": "r²SCAN", "program": "dft", "energy_above_hull_meV_per_atom": 51, "magnetic_order": "none"}, "notes_on_the_results": {"notes": ["For comparison, r²SCAN by the DFT code puts the limiting saddle 1.19 eV above the same form of the vacancy, with the same correction for the cell's size, where HSE06 has 1.24.", "On the vacancy and the saddle as r²SCAN had relaxed them, HSE06 found forces of 0.05 and 0.05 eV/Å (rms), so small that the gain from relaxing was only estimated.", "HSE06's barrier was sought only for the easiest path. In the semilocal functional, the easiest path takes 1.19 eV, and joining hops into one network in all three directions takes 2.57 eV, by a calculation that rests partly on structures which only the potential relaxed. The 2.57 eV is by Mg's own sites alone, and a path by way of Zn's is probably lower.", "In the supercell the potential has 1.29 eV for the saddle that limits its own easiest path, and on the same structures, with no atom moved, a second potential, PET-OMat, has 1.28 eV.", "The search follows a limited number of forms and hops, and can miss a lower path. Of 8 candidate hops, 6 were followed to a saddle, and 1 of those proved to be several hops in a row."]}, "run_times": {"this_property": ["HSE06 single point, 4 runs: from 9 s (8 atoms, 54 k-points) to 35 s (63 atoms, 1 k-point, charged cell) on 16 vCPUs (AMD EPYC), summing to 94 s.", "r²SCAN single point, 7 runs: from 5 s (8 atoms, 54 k-points) to 15 s (63 atoms, 1 k-point, charged cell) on 4 vCPUs (AMD EPYC), summing to 85 s.", "The learned potential PET-MAD, relaxations and nudged elastic bands for a vacancy's hops (63 atoms, at least 6 paths, minima and saddles relaxed again with 255 atoms): 16 min on 16 vCPUs (Intel Xeon).", "The learned potential PET-MAD, finite-difference Hessian to precondition DFT's steps, 3 runs (63 atoms): 41 to 48 s each on 4 vCPUs (AMD EPYC), summing to 2.3 min.", "Together these used 4.8 vCPU-hours."]}}